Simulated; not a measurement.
{"material": "P4/mmm FePt(101) on P4₂/mnm IrO₂(101)", "family": "joints between two conductors", "design": {"substrate": "IrO2", "film": "FePt", "fit": 1}, "method": "One abrupt interface between two stoichiometric slabs in vacuum, at 0 K, with the film strained to the substrate. Each crystal was relaxed beforehand in r²SCAN+rVV10 in VASP. The learned potential PET-MAD ranked its faces and endings, and with D3 chose the arrangement, and but for a ferromagnet set the film's thinning and inner displacements and each slab's far face, which DFT holds as they are. r²SCAN+rVV10 in our DFT code (PAW, 480 eV, dipole correction) relaxed up to 6 Å on each side of the interface, and the same atoms of each slab alone, for up to three pairs of endings. The values are those of the pair with the highest work of separation less what its two cuts cost in the potential.", "check_against_measurements": {"summary": "The works were compared with published values for 30 pairs. The 6 pairs of solid elements, whose values rest on estimated surface energies, were 0.27 J/m² off (root mean square), but the 24 of a metal on a carbide, nitride or boride, mostly measured as liquid drops and then raised by 28% (the median by which the solid metals' calculated surface energies exceed their liquids' measured surface tensions), were 1.3 J/m² too high on average, and their differences hardly beat predicting none (1.15 against 1.26 J/m²). The work functions of 41 faces, nearly all of elements, were 0.31 eV off, and 0.11 eV too low on average. Works between other compounds, and the distance, are unchecked. About a fifth of the library was added after this comparison: most of its magnets, ordered alloys and semimetals, every crystal of over 24 atoms, and those with Pr, Nd or a noble gas.", "properties": {"work of separation": {"bar": "missed, with an error in a change of 1.18 J/m², against a bar of 0.45 and 1.44 for predicting no change", "least_change_taken_as_resolved": "1.45 J/m²"}, "contact potential": {"bar": "missed, with an error in a change of 0.41 eV, against a bar of 0.30 and 0.82 for predicting no change", "least_change_taken_as_resolved": "0.45 eV"}}}, "warnings": ["Nothing tests whether the two crystals would react, or whether this interface could be grown. Other faces, endings or oxygen contents can give very different values."], "substrate": {"formula": "IrO2", "space_group": "P4_2/mnm", "lattice_lengths_A": [4.47, 4.47, 3.159], "face": "(101)", "cells_in_the_ending": 1, "outer_planes_before_relaxing": "O₂, Ir₂ at 0.8 Å, O₂ at 1.6 Å, O₂ at 2.6 Å", "bare_work_function_eV": 5.38}, "film": {"formula": "FePt", "space_group": "P4/mmm", "lattice_lengths_A": [2.727, 2.727, 3.709], "face": "(101)", "cells_in_the_ending": 1, "outer_planes_before_relaxing": "FePt, FePt at 2.2 Å", "bare_work_function_eV": 4.82}, "fit": "2 cells of FePt(101) on 1 of IrO₂(101), with [10-1] along [010], in 24.5 Å² and 54 atoms; the film is strained by +0.4% and −2.9% in the plane and +1.4% along its normal", "values": {"work_of_separation_J_per_m2": 3.09, "shortest_distance_across_A": 1.85, "contact_potential_eV": -0.57}, "standard_errors": {}, "definitions": {"work_of_separation_J_per_m2": "The energy to part the interface into two relaxed slabs, with the film still strained.", "shortest_distance_across_A": "The shortest distance between an atom of the substrate and one of the film.", "contact_potential_eV": "The film's work function less the substrate's, on the bare faces that join."}, "search": ["the learned potential PET-MAD, with D3's dispersion, relaxed 32 placings, and has a work of separation of 4.48 J/m² for this one", "IrO₂ ends, before relaxing and in one cell of its face, in O₂, Ir₂ at 0.8 Å, O₂ at 1.6 Å, O₂ at 2.6 Å", "FePt ends, before relaxing and in one cell of its face, in FePt, FePt at 2.2 Å", "the potential has no spin, and was given Cr in place of Fe", "in the search, ferromagnetic FePt kept its bulk's structure throughout"], "other_endings": [], "bonding": "shortest distance across 1.85 Å (Fe–O, the film's atom first); contacts within 1.17 times their covalent radii and 0.7 Å of both atoms' shortest: Fe–O 8.2 per nm² at 1.85–1.86 Å, Pt–Ir 8.2 per nm² at 2.72–2.73 Å", "structure": {"cell_A": [[4.47, 0.0, 0.0], [0.0, 5.474, 0.0], [0.0, 0.0, 38.4]], "symbols": "O O Ir Ir O O O O Ir Ir O O O O Ir Ir O O O O Ir Ir O O O O Ir Ir O O Fe Pt Fe Pt Fe Pt Fe Pt Fe Pt Fe Pt Fe Pt Fe Pt Fe Pt Fe Pt Fe Pt Fe Pt", "substrate_atoms": 30, "positions_from_the_learned_potential_A": [[1.37, 0.69, 6.81], [0.86, 3.43, 6.81], [0.11, 1.89, 7.61], [2.12, 4.62, 7.61], [3.1, 2.98, 8.37], [3.6, 0.24, 8.38], [1.41, 4.37, 9.41], [0.83, 1.63, 9.41], [4.45, 0.0, 10.17], [2.25, 2.74, 10.17], [3.08, 1.12, 10.97], [3.62, 3.85, 10.97], [1.38, 2.52, 11.97], [0.85, 5.26, 11.97], [0.0, 3.65, 12.76], [2.24, 0.91, 12.76], [3.08, 4.77, 13.56], [3.62, 2.02, 13.56], [1.38, 0.7, 14.55], [0.86, 3.44, 14.55], [0.0, 1.82, 15.35], [2.23, 4.57, 15.35], [3.08, 2.95, 16.09], [3.63, 0.22, 16.13], [1.35, 4.34, 17.15], [0.87, 1.61, 17.15], [0.04, 0.04, 18.01], [2.21, 2.76, 17.95], [3.2, 1.28, 18.72], [3.55, 3.94, 18.7], [0.22, 1.25, 31.59], [2.46, 2.62, 31.59], [1.79, 1.25, 29.36], [4.03, 2.62, 29.36], [3.36, 1.25, 27.14], [1.13, 2.62, 27.14], [0.46, 1.25, 24.91], [2.7, 2.62, 24.91], [2.03, 1.25, 22.68], [4.26, 2.62, 22.68], [3.6, 1.25, 20.45], [1.36, 2.62, 20.45], [0.22, 3.99, 31.59], [2.46, 5.35, 31.59], [1.79, 3.99, 29.36], [4.03, 5.35, 29.36], [3.36, 3.99, 27.14], [1.13, 5.35, 27.14], [0.46, 3.99, 24.91], [2.7, 5.35, 24.91], [2.03, 3.99, 22.68], [4.26, 5.35, 22.68], [3.6, 3.99, 20.45], [1.36, 5.35, 20.45]], "relaxed_positions_A": [[1.37, 0.69, 6.81], [0.86, 3.43, 6.81], [0.11, 1.89, 7.61], [2.12, 4.62, 7.61], [3.1, 2.98, 8.37], [3.6, 0.24, 8.38], [1.41, 4.37, 9.41], [0.83, 1.63, 9.41], [4.45, 0.0, 10.17], [2.25, 2.74, 10.17], [3.08, 1.12, 10.97], [3.62, 3.85, 10.97], [1.38, 2.52, 11.97], [0.85, 5.26, 11.97], [0.0, 3.65, 12.76], [2.24, 0.91, 12.76], [3.08, 4.76, 13.55], [3.62, 2.03, 13.55], [1.39, 0.71, 14.55], [0.84, 3.45, 14.55], [0.0, 1.83, 15.34], [2.24, 4.56, 15.34], [3.07, 2.94, 16.09], [3.63, 0.21, 16.09], [1.39, 4.35, 17.15], [0.86, 1.61, 17.14], [0.03, 0.01, 17.94], [2.22, 2.75, 17.96], [3.14, 1.19, 18.67], [3.6, 3.91, 18.68], [-0.17, 1.33, 31.57], [2.07, 2.7, 31.57], [1.4, 1.33, 29.34], [3.64, 2.7, 29.34], [2.97, 1.33, 27.12], [0.74, 2.7, 27.12], [0.12, 1.34, 24.88], [2.35, 2.7, 24.92], [1.61, 1.34, 22.7], [3.86, 2.7, 22.66], [3.24, 1.29, 20.52], [1.06, 2.7, 20.43], [-0.17, 4.07, 31.57], [2.07, 5.44, 31.57], [1.4, 4.07, 29.34], [3.64, 5.44, 29.34], [2.97, 4.07, 27.12], [0.74, 5.44, 27.12], [0.12, 4.06, 24.87], [2.34, 5.44, 24.92], [1.61, 4.06, 22.71], [3.86, 5.44, 22.71], [3.24, 4.09, 20.5], [1.0, 5.44, 20.48]], "largest_force_eV_per_A": 0.06}, "run_times": ["structure search with the learned potential PET-MAD and D3 (54 atoms): 119 s on 16 vCPUs (AMD EPYC).", "r²SCAN+rVV10 relaxation of a slab in our DFT code, 3 runs (24 to 54 atoms): 28 to 746 s each on 16 vCPUs (AMD EPYC, Intel Xeon).", "r²SCAN+rVV10 single point of a slab in our DFT code, 3 runs (24 to 54 atoms): 19 to 213 s each on 16 vCPUs (AMD EPYC)."]}